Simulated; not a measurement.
{"formula": "AgInI4", "space_group": "I-4", "property": "orbital make-up of the electronic states", "method": {"name": "r²SCAN+rVV10, with Löwdin's projections of the states", "program": "our DFT code", "known_error": "In our tests on 61 crystals, our DFT code and VASP agreed within 0.05 eV on a centre and 1 point on a share nine times in ten, but another choice of orbitals often changes a share by 10 to 60% of itself, and typically moves a centre by 0.1 eV, or by 0.3 for an early metal's d and 0.7 for a metal's p."}, "notes": ["Our DFT code projects the states on free atoms' orbitals, made orthogonal by Löwdin's method, and our own script averages over energy, so counts and shares are approximate.", "A shell's centre is the mean energy of the middle 80% of its filled states, over all its element's atoms, and its marks are the means around their 10% and 90% points. Its count includes its share of the bonds, so a formally empty shell has one too.", "Energies are from the valence-band top, and states are counted down to −12 eV, or −17 for In 5s, In 5p and I 5p. A shell may have gaps between its marks, so its centre is a mean and needn't be a level. Weight in a distant band can pull a mark far out, and the centre too.", "The shares of the highest filled and the lowest empty state are means over any states that are degenerate with them. Those within 0.3 eV can differ, since a flatter band nearby can outweigh that state.", "The rest of the states lies in shells that aren't named, such as most elements' outer s, or in no orbital, as between the atoms. Most metals' empty p shells aren't projected on, so their neighbours' counts and shares take in part of that weight.", "These states are calculated without spin–orbit coupling, which would split I 5p and In 5p.", "The remaining notes are on the crystal's structure and ground state.", "r²SCAN+rVV10 puts Cu's and Ag's filled d levels too high, so such a compound's gap is typically 1 to 2 eV too narrow, and can close.", "With spin–orbit coupling a gap in r²SCAN+rVV10 is usually too narrow, so it needn't be nearer the real one than the gap without."], "values": {"filled_shells": {"Ag 4d": {"electrons_per_atom": 9.9, "centre_eV": -2.62, "lower_mark_eV": -3.4, "upper_mark_eV": -0.8}, "In 5s": {"electrons_per_atom": 1.1, "centre_eV": -6.0, "lower_mark_eV": -12.4, "upper_mark_eV": -4.5}, "In 5p": {"electrons_per_atom": 1.6, "centre_eV": null, "lower_mark_eV": null, "upper_mark_eV": -1.6}, "I 5p": {"electrons_per_atom": 5.3, "centre_eV": -1.74, "lower_mark_eV": -3.7, "upper_mark_eV": -0.4}}, "shares_within_0.3_eV_of_the_valence_band_top_percent": {"I 5p": 83, "Ag 4d": 16, "the rest": 1}, "shares_within_0.3_eV_of_the_conduction_band_bottom_percent": {"I 5p": 47, "In 5s": 42, "Ag 4d": 1, "the rest": 9}, "shares_of_the_highest_filled_state_percent": {"I 5p": 86, "Ag 4d": 13, "the rest": 1}, "shares_of_the_lowest_empty_state_percent": {"I 5p": 41, "In 5s": 41, "the rest": 18}}, "structure": {"cell": {"a": 6.283, "c": 12.161}, "sites": [["Ag", "2a", 0, 0, 0], ["In", "2c", 0, 0.5, 0.25], ["I", "8g", 0.2378, 0.2261, 0.3757]], "relaxed_in": "r²SCAN+rVV10", "starting_structure": "a calculated one, made by putting other elements into a structure from the Materials Project or the Crystallography Open Database and relaxing it with the learned potential PET-OMat"}, "ground_state": {"method": "r²SCAN+rVV10", "program": "our DFT code", "energy_above_hull_meV_per_atom": 0, "magnetic_order": "none"}, "notes_on_the_results": {"notes": ["Part of In 5p lies far down, among the s bands, which pull its lower mark down to −12.0 eV, and can pull its centre too, which comes out at −4.96 eV, so neither is given as a value."]}, "run_times": {"this_property": ["Our DFT code, r²SCAN+rVV10 single point with density of states (6 atoms, 5×5×5 k-mesh, 10×10×10 k-mesh for the density of states): 34 s on 16 vCPUs (Intel Xeon)."]}}